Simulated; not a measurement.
{"formula": "InGaSnO5", "space_group": "P2/m", "property": "Mössbauer parameters", "of": {"nucleus": "119Sn"}, "method": {"name": "r²SCAN", "program": "dft", "known_error": "In our tests its isomer shifts missed 27 measured ones by 0.12 mm/s on average, and its splittings were typically a quarter off, and too large for tin(II)."}, "notes": ["The parameters are for atoms at rest. Velocities are for the γ ray of 23.87 keV. The splitting has the sign of eQVzz, for the excited level's tabulated quadrupole moment Q of −132 mb (Stone, IAEA, INDC(NDS)-0833, 2021). A site's number counts its element's sites in the structure's order.", "The isomer shift is against CaSnO₃ or SnO₂, from the density at the nucleus by a straight line that is fitted to the measured shifts of 27 sites. How well it ranks similar crystals hasn't been tested.", "Spin–orbit coupling is left out, which can move the gradients at and beside In and Sn. In our tests it moved some heavy elements' by next to nothing, and Bi's in Bi₂Se₃ by over half.", "The remaining notes are on the crystal's structure and ground state.", "The gap of an oxide of Zn, Cd, In or tetravalent Sn in r²SCAN is often half the real one."], "values": {"sites": {"Sn1": {"isomer_shift_mm_per_s": 0.1, "quadrupole_splitting_mm_per_s": 1.25, "Vzz_1e21_V_per_m2": -14.6, "asymmetry": 0.44, "Vzz_axis": "towards a neighbouring O"}, "Sn2": {"isomer_shift_mm_per_s": 0.1, "quadrupole_splitting_mm_per_s": 0.67, "Vzz_1e21_V_per_m2": -8.02, "asymmetry": 0.27, "Vzz_axis": "along b"}, "Sn3": {"isomer_shift_mm_per_s": 0.1, "quadrupole_splitting_mm_per_s": -0.62, "Vzz_1e21_V_per_m2": 7.48, "asymmetry": 0.19, "Vzz_axis": "at 77° to its shortest bond (to O)"}}, "mean_isomer_shift_mm_per_s": 0.1}, "structure": {"cell": {"a": 10.911, "b": 3.216, "c": 11.845, "beta": 99.16}, "sites": [["In", "2m", 0.3819, 0, 0.3299], ["In", "2n", 0.3031, 0.5, 0.0766], ["Ga", "2m", 0.4008, 0, 0.8483], ["Ga", "2n", 0.0853, 0.5, 0.2645], ["Sn", "1a", 0, 0, 0], ["Sn", "1c", 0, 0, 0.5], ["Sn", "2n", 0.3095, 0.5, 0.5926], ["O", "2m", 0.0482, 0, 0.334], ["O", "2m", 0.1852, 0, 0.0271], ["O", "2m", 0.3012, 0, 0.706], ["O", "2m", 0.3091, 0, 0.4845], ["O", "2m", 0.4273, 0, 0.1503], ["O", "2n", 0.0035, 0.5, 0.1156], ["O", "2n", 0.1156, 0.5, 0.548], ["O", "2n", 0.2538, 0.5, 0.2567], ["O", "2n", 0.3721, 0.5, 0.9164], ["O", "2n", 0.4953, 0.5, 0.636]], "relaxed_in": "r²SCAN", "starting_structure": "a calculated one from the Materials Project"}, "ground_state": {"method": "r²SCAN", "program": "dft", "energy_above_hull_meV_per_atom": 15, "magnetic_order": "none"}, "notes_on_the_results": {"notes": ["By Löwdin's projections, Sn1's valence shell holds 0.80 s and 1.42 p electrons, of which the p orbital along the axis of Vzz holds 0.49 electrons, and the two across it 0.46 each on average; Sn2's valence shell holds 0.82 s and 1.41 p electrons, of which the p orbital along the axis of Vzz holds 0.48 electrons, and the two across it 0.47 each on average; Sn3's valence shell holds 0.81 s and 1.42 p electrons, of which the p orbital along the axis of Vzz holds 0.46 electrons, and the two across it 0.48 each on average. These counts move charge from anions to cations, so they compare only between sites with like neighbours, and to about 0.03 electron. In our tests an imbalance of under 0.2 electron followed the gradient poorly. In a few test crystals an s electron was worth about +3.6 mm/s of shift, and a p electron −0.4."]}, "run_times": {"this_property": ["r²SCAN single point with electric field gradients (32 atoms, 108 k-points): 15 s on 16 vCPUs (AMD EPYC).", "r²SCAN single point (32 atoms, 108 k-points): 22 s on 16 vCPUs (AMD EPYC).", "Together these used 9.9 vCPU-minutes."]}}